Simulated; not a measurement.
{"formula": "YScMgCo", "space_group": "P4mm", "property": "relaxed structure and formation energy", "method": {"name": "r²SCAN", "program": "dft", "known_error": "On magnetic metals in our tests, it missed measured formation enthalpies by 0.08 eV per atom and volumes by 2% on average. Its competing phases and elements may have used any of our builds. Put on one zero, their energies agreed within 0.13 meV per atom in nine of ten, but about one magnetic run in fifty ended in another state."}, "notes": ["A learned potential took the relaxation's first steps, and DFT finished it. No distortion of lower symmetry was looked for, except any that an order of spins or orbitals brings, so the crystal may be unstable against one.", "The hull is built from a list of measured and predicted phases of these elements, in the same method. Most of those were relaxed by a learned potential and then loosely by DFT, which in a few left the potential's cell as it was.", "In our tests the cohesive energies of 22 transition metals missed by 0.4 eV per atom on average, and a compound carries its elements' errors in proportion.", "The states at the Fermi level are averaged over about 0.1 eV.", "Our list of phases has no other structure of this formula, so none was compared.", "r²SCAN puts the magnetic metals Cr, Fe and Co too low in energy beside many of their compounds, so one that has been made can seem unstable, most of all where that element is among its competing phases. In our tests, the formation energies of CoSb, Co₂P, Zr₂Co, HfCo₂, FeGe, FeSi and Cr₃Si lay about 0.1 to 0.2 eV per atom above measured ones, but those of Pt's alloys with Cr or Fe (CrPt₃, FePt, FePt₃ and Fe₃Pt) lay about as far below.", "r²SCAN can give a metal moments that are too large, or that the real one lacks, and can choose the wrong order."], "structure": {"cell": {"a": 3.327, "c": 7.869}, "sites": [["Y", "1a", 0, 0, 0], ["Sc", "1a", 0, 0, 0.3982], ["Mg", "1b", 0.5, 0.5, 0.6806], ["Co", "1b", 0.5, 0.5, 0.2225]], "relaxed_in": "r²SCAN", "before_relaxation": {"source": "a calculated one from the Alexandria database", "space_group": "P4mm", "cell": {"a": 3.299, "c": 7.848}, "sites": [["Y", "1a", 0, 0, 0], ["Sc", "1a", 0, 0, 0.4006], ["Mg", "1b", 0.5, 0.5, 0.6824], ["Co", "1b", 0.5, 0.5, 0.2252]]}}, "values": {"formation_energy_eV_per_atom": -0.173, "energy_above_hull_meV_per_atom": 31, "cohesive_energy_eV_per_atom": 3.82, "band_gap_eV": 0.0, "states_at_fermi_level_per_eV_per_atom": 0.31, "unenhanced_sommerfeld_coefficient_mJ_per_K2_per_mol_of_atoms": 0.73, "density_g_per_cm3": 4.14, "volume_Å3_per_atom": 21.78, "magnetic_order": "ferromagnetic", "kind_of_order_is_decided_in_this_method": true, "net_moment_μB_per_formula_unit": 1.04, "dimensions_of_bonding": 3, "is_polar": true, "nearest_neighbours_Å": {"Sc–Co": 2.73, "Y–Co": 2.93, "Sc–Mg": 3.24}, "neighbours": {"Y": "4 Co at 2.93 Å, 1 Sc at 3.13 Å, 4 Y at 3.33 Å and 4 Mg at 3.44 Å", "Sc": "4 Co at 2.73 Å, 1 Y at 3.13 Å, 4 Mg at 3.24 Å and 4 Sc at 3.33 Å", "Mg": "4 Sc at 3.24 Å, 4 Mg at 3.33 Å and 4 Y at 3.44 Å", "Co": "4 Sc at 2.73 Å and 4 Y at 2.93 Å"}, "shortest_distances_of_other_pairs_Å": {"Co–Co": 3.33, "Mg–Co": 3.61}, "lowest_mixture_of_other_formulas": [{"formula": "ScCo", "space_group": "Pm-3m", "share_of_atoms": 0.5, "formation_energy_eV_per_atom": -0.295, "structure_is_from": "the Materials Project"}, {"formula": "YMg", "space_group": "Pm-3m", "share_of_atoms": 0.5, "formation_energy_eV_per_atom": -0.112, "structure_is_from": "the Materials Project"}], "energy_above_that_mixture_meV_per_atom": 31}, "notes_on_the_results": {"notes": ["The formation energy is relative to hcp Y (ferromagnetic in r²SCAN, unlike the real metal; the moments lower that metal by about 40 meV per Y atom), hcp Sc (ferromagnetic in r²SCAN, unlike the real metal; the moments lower that metal by about 40 meV per Sc atom), hcp Mg and ferromagnetic fcc Co (lower in r²SCAN than its usual form)."]}, "run_times": {"relaxation_and_ground_state": ["The learned potential PET-OMat, first guess at the structure, which DFT may not use (4 atoms): 6 s on 4 vCPUs (AMD EPYC).", "r²SCAN single point, 9 runs: from 10 s (4 atoms, 100 k-points, spin-polarised) to 43 s (8 atoms, 288 k-points, spin-polarised, light settings) on 4 vCPUs (AMD EPYC), summing to 3.4 min.", "r²SCAN single point, 4 runs (spin-polarised): from 15 s (16 atoms, 144 k-points, light settings) to 51 s (16 atoms, 784 k-points) on 16 vCPUs (AMD EPYC), summing to 2.1 min.", "r²SCAN relaxation (4 atoms, 432 k-points, spin-polarised, 5 steps): 38 s on 4 vCPUs (AMD EPYC).", "r²SCAN relaxation, 4 runs (spin-polarised): from 13 s (8 atoms, 256 k-points, 4 steps) to 47 s (16 atoms, 128 k-points, 5 steps) on 16 vCPUs (AMD EPYC), summing to 2.2 min.", "r²SCAN single point with band energies (4 atoms, 3,136 k-points, bands at 228 k-points, spin-polarised): 23 s on 16 vCPUs (AMD EPYC).", "Together these used 91 vCPU-minutes."]}}